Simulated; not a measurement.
{"property": "XPS core-level shifts at a defect", "host": "β-Si₃N₄", "formula": "Si3N4", "space_group": "P6_3/m", "defect": "a vacancy of N", "symbol": "v_N(+3)", "charge": 3, "series": ["Core-level shifts of the host's atoms around native defects in β-Si₃N₄"], "method": "Every value is calculated by DFT, and not measured, in the plane-wave PAW program VASP 6.6.1. The cell has 168 sites, on a lattice from r²SCAN in our DFT code, with one mean-value k-point, a cutoff of 410 eV and the PAW files N and Si_GW. The start is the lowest state of this charge in an earlier search of many sites, shapes and spins, in r²SCAN and HSE06. Its relaxation is in the meta-GGA r²SCAN, as a closed shell. That state's bonds, charges and core levels are used to choose at most three atoms, within 5.5 Å of the defect. On that structure, r²SCAN, the screened hybrid HSE06 and the GGA PBEsol give each one's binding energy as the difference of two total energies (ΔSCF), without and with a whole core hole. Its electron leaves the cell, the valence electrons relax, and the atoms and the other core electrons are held. The hole has no spin, and there is no spin–orbit coupling. Such an energy holds a constant of the PAW file, so only its shift is given, from a reference in the same supercell. Our own code aligns each cell with the perfect one by its far atoms' core levels, and takes out the potential of a charged defect's images, as Kumagai and Oba's point charges (Phys. Rev. B 89, 195205) in the crystal's calculated static permittivity. Bader charges are from critic2, with the smooth valence density summed in the whole density's basins, so they can differ from all-electron ones. The warm-ups start from neutral atoms' density, which in a charged cell draws a harmless warning from VASP's mixer (BRMIX).", "definitions": "A positive shift is to a higher binding energy. It's that between two peaks of one sample, with one Fermi level, in the limit of few defects. A defect that moves the Fermi level also moves all the peaks together, which isn't counted. A charged defect's own potential is counted, with no screening by free carriers or by a nearby defect of the other sign. The initial-state part is from the Kohn–Sham core level in the ground state, and the screening part is the rest, which is negative where the electrons screen the hole better than at the reference. The final state is the one that an SCF with a closed shell reached, and there are no satellites, widths or intensities. Few atoms lie beside a dilute defect, so a shift doesn't show that its peak could be seen. A small v is a vacancy.", "lab_check": "This method missed its lab check, whose mark was a mean miss of 25%. On 36 shifts of a host's atom with one or two known bonds changed, r²SCAN's mean miss was 0.63 eV, or 56% of the measured shifts' mean size (59% in HSE06 and 52% in PBEsol). Of the 34 that were measured at 0.3 eV or more, it gave 33 the right sign and 1 almost no shift, but it gave the smaller shift of Si–H in silicon the wrong sign. All are lines of O, C, Si, Ge or As, so no metal's line was checked, and none was measured at a lone defect in a bulk crystal. They are of the same bond at a surface, at an interface or in a film, where its strain, screening and charge differ. Our shift was too large in 13 of the 14 where our defect was charged (mostly O–H), and too small in 15 of the 22 where it was neutral. On 6 shifts between two forms of a guest, mostly in heavily doped or implanted samples, r²SCAN's mean miss was 2.55 eV (89%), with every sign right. Most of that miss is from two shifts in SiO₂ between forms of opposite charge, which it made about 2.5 times too large.", "known_error": "In our tests in r²SCAN, a cell about twice as large moved 35 shifts at 16 charged defects by a mean 0.02 eV (1.5% of their mean size) and at most 0.08, and 12 shifts at 6 neutral ones by a mean 0.04 eV (6%) and at most 0.15, at a deep defect in silicon. A cutoff of 600 eV with harder PAW files for the light elements moved 20 shifts by a mean 0.01 eV (0.7%). Like atoms' core levels in the perfect cells differ by up to 0.04 eV, and mostly by under 0.01, so a shift of under 0.1 eV means little. Searching 61 defects again, with three times the random moves, found a lower state at 7 of their 183 stable charges (4%).", "notes": ["In our tests on a few gas molecules, the frozen core of this PAW file for Si made Si 2p shifts about 10% larger than all-electron ΔSCF's in PySCF with bonds to F or Cl, and about 20% with bonds to O."], "lines": [{"line": "Si 2p", "atom": "Si3", "which": "the Si whose bonds the defect changes most, or one of several such, which is on or near a site of its own, 2.4 Å from the nearest part of the defect", "neighbours_in_r²SCAN": "3 N at 1.66 Å", "Bader_charge_in_r²SCAN_e": 2.96, "against": "the line of Si in the perfect crystal", "shift_eV": {"r²SCAN": 2.1, "HSE06": 2.25, "PBEsol": 2.04}, "agreement_between_methods": "The three methods agree on the sign. They span 0.21 eV, or 10% of their mean size.", "parts_in_r²SCAN_eV": {"initial_state": 2.22, "screening": -0.12}, "alignment_and_images_included_in_r²SCAN_eV": 1.19, "reference_sites_in_r²SCAN": [{"neighbours": "4 N at 1.73 to 1.74 Å", "Bader_charge_e": 3.08}]}, {"line": "N 1s", "atom": "N6", "which": "of the N at and around the defect, the one with the largest initial-state shift, which is on or near a site of its own, 2.8 Å from the nearest part of the defect", "neighbours_in_r²SCAN": "3 Si at 1.66 to 1.77 Å", "Bader_charge_in_r²SCAN_e": -2.29, "against": "the line of N on the same kind of site in the perfect crystal", "shift_eV": {"r²SCAN": 2.15, "HSE06": 2.18, "PBEsol": 2.07}, "shift_from_the_mean_line_of_all_its_sites_eV": {"r²SCAN": 2.25, "HSE06": 2.28, "PBEsol": 2.17}, "agreement_between_methods": "The three methods agree on the sign. They span 0.11 eV, or 5% of their mean size.", "parts_in_r²SCAN_eV": {"initial_state": 2.26, "screening": -0.11}, "alignment_and_images_included_in_r²SCAN_eV": 1.17, "reference_sites_in_r²SCAN": [{"is_this_atom's": true, "share": 0.75, "neighbours": "3 Si at 1.73 to 1.74 Å", "Bader_charge_e": -2.31, "shift_from_the_mean_eV": 0.1}, {"share": 0.25, "neighbours": "3 Si at 1.73 Å", "Bader_charge_e": -2.31, "shift_from_the_mean_eV": -0.3}]}], "structure_in_r²SCAN": {"shape": "A 3-fold site of N is empty. The empty site of N is of kind 2 of 2, which has 3 Si at 1.73 Å in the perfect crystal.", "largest_force_eV_per_Å": 0.02, "triplet_above_the_closed_shell_at_this_structure_and_k_point_eV": 3.24, "nearest_and_most_shifted_atoms": {"columns": "atom, x, y and z (Å from the defect's middle), Bader charge (e), and initial-state shift (eV; N 1s and Si 2p) from its own site in the perfect crystal, or for one of the defect's own atoms from its reference", "rows": ["Si1 -0.263 -2.406 -0.002 +2.96 +2.22", "Si2 2.215 0.976 -0.001 +2.96 +2.21", "Si3 -1.953 1.432 -0.001 +2.96 +2.22", "N4 0.000 0.000 2.753 -2.31 +1.66", "N5 0.000 0.000 -2.754 -2.31 +1.66", "N6 1.392 -2.467 -0.001 -2.29 +2.26", "N7 -2.833 0.028 -0.001 -2.29 +2.26", "N8 1.441 2.441 -0.002 -2.29 +2.26", "N9 2.505 0.257 1.469 -2.30 +2.00", "N10 -1.030 -2.298 1.468 -2.30 +2.00", "N11 2.504 0.256 -1.470 -2.30 +2.00", "N12 -1.474 2.042 1.469 -2.30 +2.00", "N13 -1.473 2.042 -1.470 -2.30 +2.00", "N14 -1.031 -2.297 -1.471 -2.30 +2.00", "Si15 -0.189 -1.722 2.898 +3.09 +1.44", "Si16 1.585 0.697 2.899 +3.09 +1.44"]}, "primitive_cell_Å": ["0.0000 0.0000 -2.9061", "3.8027 -6.5865 0.0000", "-7.6055 0.0000 0.0000"], "supercell_matrix": [[0, 2, 1], [0, 1, -1], [-4, -1, 0]], "nearest_image_Å": 13.2}, "run_times": ["r²SCAN relaxation in VASP, with core levels and a triplet's single point (167 atoms): 775 s on 16 vCPUs (Intel Xeon).", "r²SCAN relaxation of the perfect cell in VASP, with core levels and Bader charges (168 atoms): 447 s on 16 vCPUs (AMD EPYC).", "r²SCAN single point in VASP, and its Bader charges in critic2, 2 runs (167 to 168 atoms): 249 to 265 s each on 16 vCPUs (AMD EPYC, Intel Xeon).", "r²SCAN single points without a core hole and with each, in VASP, from a semilocal warm-up, 3 runs (167 to 168 atoms): 382 to 740 s each on 16 vCPUs (AMD EPYC).", "HSE06 single point without a core hole, in VASP, from a semilocal warm-up, 2 runs (167 to 168 atoms): 684 to 721 s each on 16 vCPUs (Intel Xeon).", "HSE06 single point with a core hole, in VASP, from a semilocal warm-up, 5 runs (167 to 168 atoms): 758 to 987 s each on 16 vCPUs (AMD EPYC, Intel Xeon).", "PBEsol single points without a core hole and with each, in VASP, from a semilocal warm-up, 3 runs (167 to 168 atoms): 148 to 309 s each on 16 vCPUs (Intel Xeon).", "PBEsol single point without a core hole, in VASP, from a semilocal warm-up (168 atoms): 168 s on 16 vCPUs (AMD EPYC)."]}